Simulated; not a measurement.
{"formula": "LiV3Co4Sb4", "space_group": "I-42m", "property": "spin–orbit splittings at the band edges", "method": {"name": "r²SCAN with spin–orbit coupling", "program": "dft", "known_error": "In our tests on 11 semiconductors with no atom heavier than tellurium, r²SCAN's split-off energies were typically 5% under the measured ones (in Carrier and Wei, arXiv:cond-mat/0403409), while its gaps are usually too narrow, and its spin splittings have had only one test against measurement (Sakano et al., arXiv:1205.3005)."}, "notes": ["The bands, and so the gap, were made self-consistent with spin–orbit coupling, with no atom moved.", "Coordinates of k are in the reciprocal axes of the conventional cell."], "caution": "Some of these results are doubtful; see the notes after them.", "values": {"r²SCAN_gap_without_the_coupling_eV": 0.65, "r²SCAN_gap_with_the_coupling_eV": 0.63, "valence_top_at": "near k = (0.52, 0.48, 0)", "conduction_bottom_at": "zone-boundary point k = (0, 0, 1)", "valence_spin_splitting_meV": 5, "valence_spin_splitting_coefficient_α_eV_Å": 0.09, "conduction_spin_splitting_meV": 0, "conduction_spin_splitting_coefficient_α_eV_Å": "under 0.05"}, "structure": {"cell": {"a": 5.76, "c": 11.497}, "sites": [["Li", "2a", 0, 0, 0], ["V", "2b", 0, 0, 0.5], ["V", "4d", 0, 0.5, 0.25], ["Co", "8i", 0.2326, 0.2326, 0.369], ["Sb", "4c", 0, 0.5, 0], ["Sb", "4e", 0, 0, 0.2373]], "relaxed_in": "r²SCAN", "starting_structure": "a calculated one from the Open Quantum Materials Database"}, "ground_state": {"method": "r²SCAN", "program": "dft", "energy_above_hull_meV_per_atom": 0, "magnetic_order": "none"}, "notes_on_the_results": {"notes": ["r²SCAN's gap with the coupling, 0.63 eV, is well under HSE06's with spin–orbit coupling, 1.22, which can make the spin splittings many times too large.", "Without the coupling, neither edge is a threefold level that lies clear of the other bands, so no split-off energy is given.", "Spins at the valence edge: the band's two branches lie 5.4 meV apart. The edge lies 0.032 Å⁻¹ from the zone-boundary point k = (0.5, 0.5, 0), where time reversal makes them meet, and under 1 meV higher than the band there. Near that point they part by 2αk, with a linear coefficient α of 0.09 eV Å along [1 −1 0] and next to nothing across it. The spins keep mostly to one axis, along [1 1 0]. Their component along it makes up 94% of their squared length, with each direction of k weighted by its splitting squared. The points that are equivalent to it, or nearly, have other axes, and over them all the share is 50%. Rashba's pattern makes up 74% of the spins' squared length, with the same weights.", "Spins at the conduction edge: the band's two branches lie within 1 meV of each other. Near the zone-boundary point k = (0, 0, 1) they have no splitting that is linear in k, or one with a coefficient under 0.05 eV Å. The fit gives about 0.016, which is too small to be resolved here.", "The remaining notes are on the crystal's structure and ground state.", "Without spin–orbit coupling, a narrow gap in r²SCAN of a compound of Sb, Te, Hg or Tl can be too wide as well as too narrow."]}, "run_times": {"this_property": ["r²SCAN+SOC single point with band energies (12 atoms, 75 k-points, with a search for the band edges over many further k-points): 51 s on 16 vCPUs (Intel Xeon)."]}}